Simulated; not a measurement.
{"formula": "Ba2Sb2O5", "space_group": "P2_1/c", "property": "relaxed structure and formation energy", "method": {"name": "r²SCAN", "program": "dft", "known_error": "On oxides and halides in our tests, it missed measured formation enthalpies by 0.07 eV per atom and volumes by 1% on average. Its competing phases and elements may have used any of our builds. Put on one zero, their energies agreed within 0.13 meV per atom in nine of ten, but about one magnetic run in fifty ended in another state."}, "notes": ["A learned potential took the relaxation's first steps, and DFT finished it. No distortion of lower symmetry was looked for, except any that an order of spins or orbitals brings, so the crystal may be unstable against one.", "The values with spin–orbit coupling rest on a further run, with no atom moved. All the others leave it out.", "The hull is built from a list of measured and predicted phases of these elements, in the same method. Most of those were relaxed by a learned potential and then loosely by DFT, which in a few left the potential's cell as it was.", "A label such as O1 counts that element's sites, in the structure's order.", "The formation energy is relative to bcc Ba, rhombohedral Sb and O₂ molecules.", "The gap in r²SCAN is typically 20 to 30% too narrow, by our tests."], "values": {"formation_energy_eV_per_atom": -2.224, "energy_above_hull_meV_per_atom": 52, "cohesive_energy_eV_per_atom": 4.82, "band_gap_eV": 2.16, "gap_is_direct": true, "least_direct_gap_eV": 2.16, "density_g_per_cm3": 6.12, "volume_Å3_per_atom": 18.04, "magnetic_order": "none", "formation_energy_with_spin_orbit_eV_per_atom": -2.217, "band_gap_with_spin_orbit_eV": 2.15, "least_direct_gap_with_spin_orbit_eV": 2.15, "dimensions_of_bonding": 3, "is_polar": false, "nearest_neighbours_Å": {"Sb–O": 1.95, "Ba–O": 2.62}, "neighbours": {"Ba": "9 O at 2.62 to 3.16 Å", "Sb": "4 O (3 at 1.95 to 2.09 and 1 at 2.48 Å) [SbO₄, with angles of 83 to 176°]", "O1": "2 Sb at 2.09 Å (180° apart) and 2 Ba at 2.88 Å", "O2": "1 Sb at 1.95 Å and 4 Ba at 2.62 to 3.10 Å", "O3": "2 Sb at 1.97 and 2.48 Å (108° apart) and 4 Ba at 2.89 to 3.16 Å"}, "shortest_distances_of_other_pairs_Å": {"Ba–Sb": 3.54, "Sb–Sb": 3.62, "Ba–Ba": 3.75}, "lowest_mixture_of_other_formulas": [{"formula": "Ba3Sb2O6", "space_group": "P-1", "share_of_atoms": 0.611, "formation_energy_eV_per_atom": -2.399, "structure_is_from": "the Materials Project"}, {"formula": "BaSb2O4", "space_group": "C2/m", "share_of_atoms": 0.389, "formation_energy_eV_per_atom": -1.984, "structure_is_by_analogy": true}], "energy_above_that_mixture_meV_per_atom": 14}, "structure": {"cell": {"a": 7.213, "b": 7.579, "c": 5.968, "beta": 95.42}, "sites": [["Ba", "4e", 0.3572, 0.0764, 0.2391], ["Sb", "4e", 0.1365, 0.6149, 0.242], ["O", "2a", 0, 0, 0], ["O", "4e", 0.3087, 0.0808, 0.7179], ["O", "4e", 0.3145, 0.7409, 0.4568]], "relaxed_in": "r²SCAN", "before_relaxation": {"source": "a guess, made by putting other elements into another crystal's structure, and relaxing or resizing it with learned potentials", "space_group": "P2_1/c", "cell": {"a": 7.246, "b": 7.556, "c": 5.957, "beta": 95.11}, "sites": [["Ba", "4e", 0.3582, 0.0742, 0.238], ["Sb", "4e", 0.137, 0.6146, 0.2397], ["O", "2a", 0, 0, 0], ["O", "4e", 0.3079, 0.0825, 0.7093], ["O", "4e", 0.3165, 0.7374, 0.4571]]}}, "notes_on_the_results": {"notes": ["Through its 9 O, Ba shares faces with 6 Ba and 2 Sb, edges with 2 Sb, and corners with 5 Ba and 4 Sb. Through its 4 O, Sb shares faces with 2 Ba, edges with 2 Ba, and corners with 4 Ba and 3 Sb (Sb–O–Sb 108 to 180°).", "The crystal lies 52 meV per atom above another structure of this formula, one from the Materials Project in space group Pnma. That structure has a formation energy of −2.276 eV per atom and 20.9 Å³ per atom, and is listed with 36 atoms in its primitive cell. On its own mesh of k-points, that structure's gap is 2.8 eV in r²SCAN.", "The relaxed crystal is itself among the listed phases, one built by analogy with a form of Ba₂Bi₂O₅.", "No moments survive from a start with parallel spins.", "The band gap is direct, at the zone-boundary point k = (0.5, 0, 0). Here k is in the reciprocal axes of the conventional cell."]}, "run_times": {"relaxation_and_ground_state": ["The learned potential PET-MAD, first guess at the structure, which DFT may not use (18 atoms): 14 s on 4 vCPUs (AMD EPYC).", "r²SCAN single point, 2 runs (18 atoms): 12 s (24 k-points) and 19 s (36 k-points, spin-polarised) on 4 vCPUs (AMD EPYC).", "r²SCAN single point (18 atoms, 120 k-points): 13 s on 16 vCPUs (AMD EPYC).", "r²SCAN relaxation (18 atoms, 36 k-points, 6 steps): 12 s on 16 vCPUs (AMD EPYC).", "r²SCAN single point with band energies, 2 runs (18 atoms, 36 k-points): 9 s (bands at 30 k-points) and 14 s (bands at 89 k-points) on 16 vCPUs (AMD EPYC).", "r²SCAN single point with band energies (18 atoms, 36 k-points, bands at 17 k-points): 16 s on 4 vCPUs (AMD EPYC).", "r²SCAN+SOC single point with band energies (18 atoms, 24 k-points, bands at 11 k-points): 13 s on 16 vCPUs (AMD EPYC).", "Together these used 20 vCPU-minutes."]}}